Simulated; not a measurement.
{"material": "KTaO₃/Ca₀.₅Pb₀.₅SnO₃ on KTaO₃(001)", "family": "junctions of perovskite oxides", "design": {"substrate": "KTaO3", "face": "001", "first": "KTaO3", "second": "Ca0.5Pb0.5SnO3"}, "junction": "KTaO₃/Ca₀.₅Pb₀.₅SnO₃ on KTaO₃(001)", "structure": "perovskite", "substrate": "KTaO₃", "face": "(001)", "method": {"program": "dft", "version": "0.2.0 for most permittivities and relaxations of superlattices", "settings": "PAW at 520 eV. Each layer is relaxed in r²SCAN as a strained bulk crystal. Its band edges are those of a dielectric-dependent hybrid, which is PBE0 with its share of exact exchange set once to the inverse of the layer's electronic permittivity in r²SCAN. r²SCAN adds the shifts from a finer k-mesh and from spin–orbit coupling. The potentials at the atoms of an r²SCAN superlattice line up the two layers, whose middles are held while the interfaces relax, and the barriers are the mean of its two interfaces'."}, "check_against_measurements": {"summary": "The barrier for holes was compared with five measured junctions (Schafranek et al., 2011; Treske et al., 2015; Baniecki et al., 2017; Kim et al., 2019; Hoffmann et al., 2026), which are too few for a verdict. Two of the five are photoemission values that their authors think 0.3 and 0.4 eV too small, and two more junctions were left out since laboratories disagree. Its mean error was 0.58 eV in a value, more than the measured values' mean size of 0.34 eV, and 0.43 eV in a change between two junctions, which beats predicting no change (0.73 eV) only through one of the five. Two barriers calculated as 1.1 eV were measured as 0.16 and 0.30 eV, and one calculated as −0.54 eV as 0.15 eV. HSE06, which hadn't been chosen beforehand, did better on the same five, with 0.37 eV in a value and 0.16 eV in a change. The barrier for electrons did worse than predicting no change, with a mean error of 1.2 eV on six junctions, whose values were derived from valence offsets and gaps, or from tunnelling fits that their authors call underestimates (Kim et al., 2017 and 2019; Cho et al., 2021). Alloys and the gaps are unchecked.", "properties": {"barrier for holes": {"bar": "missed, with too few cases, an error in a change of 0.43 eV, against a bar of 0.35 and 0.73 for predicting no change, and an error in a value of 0.58 eV, against a bar of 0.17", "least_change_taken_as_resolved": "0.75 eV"}}, "failed": {"barrier for electrons": "an error in a change of 0.83 eV, against a bar of 0.13 and 0.27 for predicting no change"}}, "warnings": "An alloy is one small ordered cell, the interfaces are undoped, and the atoms don't vibrate. Whether a layer could be grown, or would relax its strain, separate or take another structure, is untested. Each bulk layer keeps a centre of inversion, so a ferroelectric is calculated unpolarised. The superlattice's free planes can polarise. In five junctions with a titanate, barring their moves in the plane changed the r²SCAN line-up by up to 0.05 eV. Relaxed in the DFT code's r²SCAN, eleven alloys' lattice constants lay from 0.1% below to 0.8% above the interpolated ones, so an alloy's strains can be out by that much. Two B cations in equal amounts are in rock-salt order, whose gap may be far from a random alloy's. The layers share an AO plane at one interface and a BO₂ plane at the other, and the barriers are the mean of the two. Those planes leave no charge even where the cations' valences differ, so any electron gas is left out.", "definitions": "The barrier for electrons is the second layer's conduction edge less the first's, and that for holes is the first's valence edge less the second's. Of the four methods, the last is the result, and the only one that the check against measurements speaks of. The substrate only sets the lattice in the plane. Strain is positive under tension, against a lattice that in an alloy is interpolated linearly between calculated ones.", "barriers_from_the_first_layer_into_the_second_eV": {"r²SCAN": {"electrons": 0.357, "holes": -0.656}, "HSE06": {"electrons": 0.247, "holes": -0.841}, "dielectric-dependent hybrid": {"electrons": 0.25, "holes": -0.767}, "that hybrid with spin–orbit coupling": {"electrons": 0.386, "holes": -0.776}}, "calculated_alignment": "staggered (type II)", "layers": [{"material": "KTaO₃", "is_an_ordered_model_of_an_alloy": false, "strains_along_the_cell_vectors_in_the_plane_percent": [0.0, 0.0], "principal_strains_in_the_plane_percent": [0.0, 0.0], "strain_along_the_growth_percent": -0.0, "mean_bonds_A": {"Ta–O": 1.995}, "mean_B_O_B_angles_degrees": {"in the plane": 180.0, "across the plane": 180.0}, "electronic_permittivity_r2scan": 4.91, "share_of_exact_exchange": 0.204, "orbitals_of_the_edges_r2scan": {"valence": {"O 2p": 1.0}, "conduction": {"Ta 5d": 1.0}}, "gap_eV": {"r²SCAN": 2.626, "HSE06": 3.579, "dielectric-dependent hybrid": 3.922, "that hybrid with spin–orbit coupling": 3.775}, "structure_before_relaxing_A": {"symbols": ["O", "O", "O", "O", "O", "O", "O", "O", "O", "O", "O", "O", "Ta", "Ta", "Ta", "Ta", "K", "K", "K", "K"], "cell": [[5.643, 0.0, 0.0], [0.0, 5.643, 0.0], [0.0, 0.0, 7.98]], "positions": [[1.269675, 1.551825, -0.19951], [4.091175, 1.269675, 0.19951], [1.551825, 4.373325, -0.19951], [4.373325, 4.091175, 0.19951], [0.282136, 0.0, 1.995], [2.539364, 2.8215, 1.995], [1.269675, 1.551825, 4.18951], [4.091175, 1.269675, 3.79049], [1.551825, 4.373325, 4.18951], [4.373325, 4.091175, 3.79049], [-0.282136, 0.0, 5.985], [3.103636, 2.8215, 5.985], [0.0, 0.0, 0.0], [2.8215, 2.8215, 0.0], [0.0, 0.0, 3.99], [2.8215, 2.8215, 3.99], [2.8215, 0.0, 1.995], [0.0, 2.8215, 1.995], [2.8215, 0.0, 5.985], [0.0, 2.8215, 5.985]]}, "structure_after_relaxing_A": {"symbols": ["O", "O", "O", "O", "O", "O", "O", "O", "O", "O", "O", "O", "Ta", "Ta", "Ta", "Ta", "K", "K", "K", "K"], "cell": [[5.643, 0.0, 0.0], [0.0, 5.643, 0.0], [0.0, 0.0, 7.979833]], "positions": [[1.410542, 1.410984, 7.979311], [4.232042, 1.410516, 0.000522], [1.410958, 4.232484, 7.979311], [4.232458, 4.232016, 0.000522], [0.000791, -5.2e-05, 1.994958], [2.820709, 2.821448, 1.994958], [1.410542, 1.410984, 3.990439], [4.232042, 1.410516, 3.989395], [1.410958, 4.232484, 3.990439], [4.232458, 4.232016, 3.989395], [5.642209, 5.2e-05, 5.984875], [2.822291, 2.821552, 5.984875], [0.0, -0.0, 0.0], [2.8215, 2.8215, 0.0], [0.0, -0.0, 3.989917], [2.8215, 2.8215, 3.989917], [2.821659, -0.000217, 1.994958], [-0.000159, 2.821283, 1.994958], [2.821341, 0.000217, 5.984875], [0.000159, 2.821717, 5.984875]]}}, {"material": "Ca₀.₅Pb₀.₅SnO₃", "is_an_ordered_model_of_an_alloy": true, "strains_along_the_cell_vectors_in_the_plane_percent": [-0.58, -0.58], "principal_strains_in_the_plane_percent": [-0.58, -0.58], "strain_along_the_growth_percent": 0.55, "mean_bonds_A": {"Sn–O": 2.062}, "mean_B_O_B_angles_degrees": {"in the plane": 152.5, "across the plane": 152.7}, "electronic_permittivity_r2scan": 4.7, "share_of_exact_exchange": 0.213, "orbitals_of_the_edges_r2scan": {"valence": {"O 2s": 0.007, "O 2p": 0.683, "Sn 5p": 0.011, "Pb 6s": 0.295}, "conduction": {"O 2s": 0.144, "O 2p": 0.274, "Sn 5s": 0.501, "Ca 4s": 0.024, "Pb 6s": 0.051}}, "gap_eV": {"r²SCAN": 2.327, "HSE06": 2.986, "dielectric-dependent hybrid": 3.405, "that hybrid with spin–orbit coupling": 3.385}, "structure_before_relaxing_A": {"symbols": ["O", "O", "O", "O", "O", "O", "O", "O", "O", "O", "O", "O", "Sn", "Sn", "Sn", "Sn", "Ca", "Pb", "Ca", "Pb"], "cell": [[5.643, 0.0, 0.0], [0.0, 5.643, 0.0], [0.0, 0.0, 8.055132]], "positions": [[1.269675, 1.551825, -0.20138], [4.091175, 1.269675, 0.20138], [1.551825, 4.373325, -0.20138], [4.373325, 4.091175, 0.20138], [0.282147, 0.0, 2.013783], [2.539353, 2.8215, 2.013783], [1.269675, 1.551825, 4.228946], [4.091175, 1.269675, 3.826186], [1.551825, 4.373325, 4.228946], [4.373325, 4.091175, 3.826186], [-0.282147, 0.0, 6.041349], [3.103647, 2.8215, 6.041349], [0.0, 0.0, 0.0], [2.8215, 2.8215, 0.0], [0.0, 0.0, 4.027566], [2.8215, 2.8215, 4.027566], [2.8215, 0.0, 2.013783], [0.0, 2.8215, 2.013783], [2.8215, 0.0, 6.041349], [0.0, 2.8215, 6.041349]]}, "structure_after_relaxing_A": {"symbols": ["O", "O", "O", "O", "O", "O", "O", "O", "O", "O", "O", "O", "Sn", "Sn", "Sn", "Sn", "Ca", "Pb", "Ca", "Pb"], "cell": [[5.643, 0.0, 0.0], [0.0, 5.643, 0.0], [0.0, 0.0, 8.071323]], "positions": [[1.21257, 1.602523, 7.727317], [3.957991, 1.145799, 0.379406], [1.685009, 4.497201, 7.691918], [4.43043, 4.040477, 0.344006], [0.524017, 0.005728, 2.017831], [2.418884, 3.032956, 2.017831], [1.21257, 1.602523, 4.379668], [3.957991, 1.145799, 3.656256], [1.685009, 4.497201, 4.415067], [4.43043, 4.040477, 3.691656], [5.118983, -0.005728, 6.053492], [3.224116, 2.610044, 6.053492], [-0.0, -0.0, -0.0], [2.8215, 2.8215, -0.0], [-0.0, -0.0, 4.035662], [2.8215, 2.8215, 4.035662], [2.874115, -0.223648, 2.017831], [-0.047477, 2.690749, 2.017831], [2.768885, 0.223648, 6.053492], [0.047477, 2.952251, 6.053492]]}}], "superlattice": {"thicknesses_A": {"Ca₀.₅Pb₀.₅SnO₃": 22.2, "KTaO₃": 25.9}, "atoms_held": [1, 3, 6, 8, 11, 14, 17, 20, 23, 26, 29, 31, 34, 36, 39, 42, 45, 48, 51, 53, 56, 59, 63, 66, 70, 73, 76, 79, 82, 85, 89, 92, 95, 98, 102, 105, 108, 111, 115, 118], "structure_before_relaxing_A": {"symbols": ["O", "O", "O", "O", "O", "O", "O", "O", "O", "O", "O", "O", "O", "O", "O", "O", "O", "O", "O", "O", "O", "O", "O", "O", "O", "O", "O", "O", "O", "O", "O", "O", "O", "Sn", "Sn", "Sn", "Sn", "Sn", "Sn", "Sn", "Sn", "Sn", "Sn", "Sn", "Ca", "Ca", "Ca", "Pb", "Pb", "Pb", "Ca", "Ca", "Pb", "Pb", "Pb", "O", "O", "O", "O", "O", "O", "O", "O", "O", "O", "O", "O", "O", "O", "O", "O", "O", "O", "O", "O", "O", "O", "O", "O", "O", "O", "O", "O", "O", "O", "O", "O", "O", "O", "O", "O", "O", "O", "O", "Ta", "Ta", "Ta", "Ta", "Ta", "Ta", "Ta", "Ta", "Ta", "Ta", "Ta", "Ta", "Ta", "K", "K", "K", "K", "K", "K", "K", "K", "K", "K", "K", "K", "K"], "cell": [[5.643, 0.0, 0.0], [0.0, 5.643, 0.0], [0.0, 0.0, 48.130596]], "positions": [[1.21257, 1.602523, 47.786589], [1.21257, 1.602523, 7.727317], [1.21257, 1.602523, 15.79864], [3.957991, 1.145799, 8.450729], [3.957991, 1.145799, 16.522052], [1.685009, 4.497201, 47.75119], [1.685009, 4.497201, 7.691918], [1.685009, 4.497201, 15.763241], [4.43043, 4.040477, 8.415329], [4.43043, 4.040477, 16.486652], [0.524017, 0.005728, 2.017831], [0.524017, 0.005728, 10.089154], [0.524017, 0.005728, 18.160477], [2.418884, 3.032956, 2.017831], [2.418884, 3.032956, 10.089154], [2.418884, 3.032956, 18.160477], [1.21257, 1.602523, 4.379668], [1.21257, 1.602523, 12.450991], [1.21257, 1.602523, 20.522314], [3.957991, 1.145799, 3.656256], [3.957991, 1.145799, 11.727579], [3.957991, 1.145799, 19.798902], [1.685009, 4.497201, 4.415067], [1.685009, 4.497201, 12.48639], [1.685009, 4.497201, 20.557713], [4.43043, 4.040477, 3.691656], [4.43043, 4.040477, 11.762979], [4.43043, 4.040477, 19.834302], [5.118983, 5.637272, 6.053492], [5.118983, 5.637272, 14.124815], [3.224116, 2.610044, 6.053492], [3.224116, 2.610044, 14.124815], [3.224116, 2.610044, 22.196138], [-0.0, -0.0, -0.0], [-0.0, -0.0, 8.071323], [-0.0, -0.0, 16.142646], [2.8215, 2.8215, 8.071323], [2.8215, 2.8215, 16.142646], [-0.0, -0.0, 4.035662], [-0.0, -0.0, 12.106985], [-0.0, -0.0, 20.178308], [2.8215, 2.8215, 4.035662], [2.8215, 2.8215, 12.106985], [2.8215, 2.8215, 20.178308], [2.874115, 5.419352, 2.017831], [2.874115, 5.419352, 10.089154], [2.874115, 5.419352, 18.160477], [5.595523, 2.690749, 2.017831], [5.595523, 2.690749, 10.089154], [5.595523, 2.690749, 18.160477], [2.768885, 0.223648, 6.053492], [2.768885, 0.223648, 14.124815], [0.047477, 2.952251, 6.053492], [0.047477, 2.952251, 14.124815], [0.047477, 2.952251, 22.196138], [1.410542, 1.410984, 24.190574], [1.410542, 1.410984, 32.170407], [1.410542, 1.410984, 40.15024], [4.232042, 1.410516, 24.191618], [4.232042, 1.410516, 32.171451], [4.232042, 1.410516, 40.151284], [4.232042, 1.410516, 0.000522], [1.410958, 4.232484, 24.190574], [1.410958, 4.232484, 32.170407], [1.410958, 4.232484, 40.15024], [4.232458, 4.232016, 24.191618], [4.232458, 4.232016, 32.171451], [4.232458, 4.232016, 40.151284], [4.232458, 4.232016, 0.000522], [0.000791, 5.642948, 26.186054], [0.000791, 5.642948, 34.165887], [0.000791, 5.642948, 42.14572], [2.820709, 2.821448, 26.186054], [2.820709, 2.821448, 34.165887], [2.820709, 2.821448, 42.14572], [1.410542, 1.410984, 28.181535], [1.410542, 1.410984, 36.161368], [1.410542, 1.410984, 44.141201], [4.232042, 1.410516, 28.180491], [4.232042, 1.410516, 36.160324], [4.232042, 1.410516, 44.140157], [1.410958, 4.232484, 28.181535], [1.410958, 4.232484, 36.161368], [1.410958, 4.232484, 44.141201], [4.232458, 4.232016, 28.180491], [4.232458, 4.232016, 36.160324], [4.232458, 4.232016, 44.140157], [5.642209, 5.2e-05, 22.196138], [5.642209, 5.2e-05, 30.175971], [5.642209, 5.2e-05, 38.155804], [5.642209, 5.2e-05, 46.135637], [2.822291, 2.821552, 30.175971], [2.822291, 2.821552, 38.155804], [2.822291, 2.821552, 46.135637], [-0.0, -0.0, 24.191096], [-0.0, -0.0, 32.170929], [-0.0, -0.0, 40.150762], [2.8215, 2.8215, 24.191096], [2.8215, 2.8215, 32.170929], [2.8215, 2.8215, 40.150762], [2.8215, 2.8215, -0.0], [-0.0, -0.0, 28.181013], [-0.0, -0.0, 36.160846], [-0.0, -0.0, 44.140679], [2.8215, 2.8215, 28.181013], [2.8215, 2.8215, 36.160846], [2.8215, 2.8215, 44.140679], [2.821659, 5.642783, 26.186054], [2.821659, 5.642783, 34.165887], [2.821659, 5.642783, 42.14572], [5.642841, 2.821283, 26.186054], [5.642841, 2.821283, 34.165887], [5.642841, 2.821283, 42.14572], [2.821341, 0.000217, 22.196138], [2.821341, 0.000217, 30.175971], [2.821341, 0.000217, 38.155804], [2.821341, 0.000217, 46.135637], [0.000159, 2.821717, 30.175971], [0.000159, 2.821717, 38.155804], [0.000159, 2.821717, 46.135637]]}, "structure_after_relaxing_A": {"symbols": ["O", "O", "O", "O", "O", "O", "O", "O", "O", "O", "O", "O", "O", "O", "O", "O", "O", "O", "O", "O", "O", "O", "O", "O", "O", "O", "O", "O", "O", "O", "O", "O", "O", "Sn", "Sn", "Sn", "Sn", "Sn", "Sn", "Sn", "Sn", "Sn", "Sn", "Sn", "Ca", "Ca", "Ca", "Pb", "Pb", "Pb", "Ca", "Ca", "Pb", "Pb", "Pb", "O", "O", "O", "O", "O", "O", "O", "O", "O", "O", "O", "O", "O", "O", "O", "O", "O", "O", "O", "O", "O", "O", "O", "O", "O", "O", "O", "O", "O", "O", "O", "O", "O", "O", "O", "O", "O", "O", "O", "Ta", "Ta", "Ta", "Ta", "Ta", "Ta", "Ta", "Ta", "Ta", "Ta", "Ta", "Ta", "Ta", "K", "K", "K", "K", "K", "K", "K", "K", "K", "K", "K", "K", "K"], "cell": [[5.643, 0.0, 0.0], [0.0, 5.643, 0.0], [0.0, 0.0, 48.130596]], "positions": [[1.368797, 1.506013, 48.075474], [1.21257, 1.602523, 7.727317], [1.196414, 1.617, 15.81713], [3.957991, 1.145799, 8.450729], [3.935129, 1.127731, 16.496534], [1.540039, 4.298694, 48.034799], [1.685009, 4.497201, 7.691918], [1.687768, 4.50666, 15.774751], [4.43043, 4.040477, 8.415329], [4.428929, 4.039571, 16.463799], [0.438122, -0.035938, 2.042801], [0.524017, 0.005728, 10.089154], [0.480621, -0.004403, 18.137151], [2.531765, 2.985882, 2.00797], [2.418884, 3.032956, 10.089154], [2.45944, 3.022023, 18.142655], [1.168569, 1.64095, 4.321956], [1.21257, 1.602523, 12.450991], [1.138151, 1.635884, 20.36406], [3.922689, 1.122407, 3.652304], [3.957991, 1.145799, 11.727579], [3.958001, 1.121211, 19.808136], [1.690311, 4.51785, 4.389209], [1.685009, 4.497201, 12.48639], [1.531193, 4.338734, 20.422506], [4.455996, 4.001759, 3.750959], [4.43043, 4.040477, 11.762979], [4.422587, 3.997576, 20.007236], [5.118574, 5.650989, 6.058137], [5.118983, 5.637272, 14.124815], [3.211262, 2.598637, 6.052442], [3.224116, 2.610044, 14.124815], [2.95419, 2.76932, 22.253039], [0.004432, -0.008755, 0.011454], [0.0, 0.0, 8.071323], [-0.014353, 0.002793, 16.128728], [2.8215, 2.8215, 8.071323], [2.829878, 2.820096, 16.132404], [-0.026127, 0.007107, 4.045102], [0.0, 0.0, 12.106985], [-0.002326, -0.009074, 20.153173], [2.819136, 2.8242, 4.037877], [2.8215, 2.8215, 12.106985], [2.810134, 2.77071, 20.167128], [2.808866, 5.467613, 1.964397], [2.874115, 5.419352, 10.089154], [2.838929, 5.417592, 18.115111], [5.607351, 2.756204, 2.003347], [5.595523, 2.690749, 10.089154], [5.63914, 2.709222, 18.182281], [2.765339, 0.218911, 6.052345], [2.768885, 0.223648, 14.124815], [0.037797, 2.955333, 6.046766], [0.047477, 2.952251, 14.124815], [0.113635, 2.972376, 22.096452], [1.403069, 1.414319, 24.180325], [1.410542, 1.410984, 32.170407], [1.414142, 1.413408, 40.143694], [4.229499, 1.410075, 24.29847], [4.232042, 1.410516, 32.171451], [4.233037, 1.413445, 40.155262], [4.09149, 1.318863, 0.301124], [1.397777, 4.217131, 24.148986], [1.410958, 4.232484, 32.170407], [1.414154, 4.232434, 40.142063], [4.227893, 4.233974, 24.274807], [4.232458, 4.232016, 32.171451], [4.23312, 4.232308, 40.153798], [4.272532, 4.140703, 0.245244], [0.038794, 5.635905, 26.20576], [0.000791, 5.642948, 34.165887], [0.023045, 5.643056, 42.140712], [2.788142, 2.829089, 26.205955], [2.820709, 2.821448, 34.165887], [2.805729, 2.826876, 42.143464], [1.413534, 1.415084, 28.204999], [1.410542, 1.410984, 36.161368], [1.421886, 1.419024, 44.163427], [4.235945, 1.415471, 28.180348], [4.232042, 1.410516, 36.160324], [4.237012, 1.420987, 44.092804], [1.414776, 4.236885, 28.209273], [1.410958, 4.232484, 36.161368], [1.420932, 4.231698, 44.172504], [4.234577, 4.236732, 28.185961], [4.232458, 4.232016, 36.160324], [4.233849, 4.23374, 44.103411], [5.499404, -0.010058, 22.254701], [5.638383, 0.002804, 30.182569], [5.642209, 5.2e-05, 38.155804], [5.549202, 0.016768, 46.09798], [2.828773, 2.821927, 30.182887], [2.822291, 2.821552, 38.155804], [2.939539, 2.80512, 46.152235], [0.004422, 0.065042, 24.210012], [0.0, 0.0, 32.170929], [0.003589, 0.001418, 40.159521], [2.863194, 2.867118, 24.214657], [2.8215, 2.8215, 32.170929], [2.822655, 2.823252, 40.139633], [2.779602, 2.810059, -0.025323], [-0.00134, 0.003978, 28.192813], [0.0, 0.0, 36.160846], [0.001142, 0.006457, 44.159705], [2.816225, 2.826029, 28.194777], [2.8215, 2.8215, 36.160846], [2.83717, 2.825384, 44.113327], [2.820242, 5.656736, 26.216429], [2.821659, 5.642783, 34.165887], [2.823862, 5.645869, 42.140625], [5.653486, 2.841941, 26.2177], [5.642841, 2.821283, 34.165887], [5.65052, 2.825126, 42.140265], [2.823049, 0.035865, 22.209914], [2.822289, 0.002008, 30.184232], [2.821341, 0.000217, 38.155804], [2.8229, 0.00841, 46.114809], [-0.000904, 2.823237, 30.184175], [0.000159, 2.821717, 38.155804], [0.009724, 2.838553, 46.11855]]}}, "run_times": ["r²SCAN relaxation of a strained layer in the DFT code, 4 runs (20 atoms): 20 to 115 s each on 16 vCPUs (AMD EPYC, Intel Xeon).", "r²SCAN bands and permittivity of a strained layer in the DFT code, 2 runs (20 atoms): 50 to 124 s each on 16 vCPUs (AMD EPYC, Intel Xeon).", "r²SCAN, HSE06, dielectric-dependent hybrid and spin–orbit levels of a strained layer in the DFT code, 2 runs (20 atoms): 105 to 298 s each on 16 vCPUs (AMD EPYC, Intel Xeon).", "r²SCAN relaxation of the superlattice (120 atoms): 417 s on 16 vCPUs (Intel Xeon)."]}